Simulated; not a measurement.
{"material": "amorphous Si₆₆Al₃₄ oxynitride with 45% N", "nominal_atomic_percent": {"Al": 13.63, "N": 26.96, "O": 32.95, "Si": 26.46}, "how_its_cells_were_made": "The learned potential PET-MAD-S 1.6 cooled 6 melts of about 99 atoms (starting temperature 3700 to 4300 K) at 81 to 94 K/ps, with its pressure corrected to DFT's, to 45% of their starting temperature, and then to 300 K in a few ps. VASP, in r²SCAN+rVV10 without spin, then relaxed each glass's atoms and volume at 0 K. Springs kept the hot anions from pairing. So fast a quench leaves more disorder than a real glass has, and the composition may really crystallise or unmix.", "cell": "Number 4 of 6. One cell's values scatter about the glass's.", "atoms_in_the_cell": {"Al": 14, "N": 26, "O": 32, "Si": 25}, "structure": {"method": "A learned potential's quench, last relaxed in r²SCAN+rVV10 by our DFT code.", "cubic_cell_side_angstrom": 10.342, "positions_angstrom": {"Al": [[10.21, 0.87, 8.88], [9.82, 10.24, 4.31], [6.92, 0.18, 4.95], [5.45, 6.17, 1.9], [5.13, 9.29, 3.23], [8.84, 2.48, 1.3], [7.39, 5.95, 9.35], [5.59, 3.4, 8.55], [7.13, 1.04, 9.25], [9.45, 3.51, 4.29], [2.3, 0.85, 7.19], [5.33, 1.67, 3.37], [5.6, 8.48, 8.67], [3.72, 8.42, 0.69]], "N": [[5.01, 7.66, 7.08], [8.44, 4.89, 8.27], [10.1, 2.62, 8.43], [2.11, 7.7, 1.3], [8.87, 4.07, 0.46], [4.72, 7.5, 9.9], [2.35, 8.47, 4.07], [0.95, 10.13, 7.89], [0.36, 6.38, 4.42], [1.91, 7.65, 6.62], [7.51, 6.86, 5.48], [6.49, 0.21, 2.99], [3.21, 5.78, 8.38], [9.31, 10.24, 2.5], [4.5, 7.84, 2.34], [5.73, 10.26, 9.02], [9.64, 6.87, 0.78], [3.81, 0.43, 3.3], [6.67, 4.13, 5.94], [1.16, 7.36, 9.07], [9.3, 3.31, 6.07], [5.66, 5.6, 3.68], [2.81, 5.72, 3.37], [5.1, 2.41, 9.99], [4.43, 5.0, 0.79], [0.69, 4.86, 9.82]], "O": [[1.6, 0.32, 1.88], [4.62, 2.94, 7.21], [0.94, 4.85, 7.27], [8.53, 0.51, 5.23], [1.68, 2.35, 6.58], [1.1, 0.45, 4.47], [5.79, 5.17, 8.92], [7.19, 9.18, 6.79], [8.48, 5.16, 4.06], [7.16, 2.55, 8.12], [5.83, 1.64, 5.11], [9.96, 8.51, 4.92], [3.14, 1.02, 8.7], [5.54, 2.95, 2.26], [7.55, 8.89, 1.04], [3.16, 2.45, 1.44], [0.17, 9.29, 0.2], [3.86, 10.32, 0.63], [9.61, 8.13, 7.5], [0.57, 4.92, 2.18], [0.88, 3.72, 4.32], [8.54, 10.33, 8.71], [7.37, 7.75, 8.83], [8.83, 2.6, 2.98], [7.05, 6.36, 0.92], [7.62, 1.2, 0.7], [5.82, 9.01, 4.84], [3.25, 0.06, 5.93], [8.32, 7.52, 3.07], [3.8, 5.76, 5.77], [10.12, 1.4, 0.38], [4.26, 3.52, 4.61]], "Si": [[1.49, 5.69, 8.58], [6.31, 7.97, 6.03], [2.58, 10.18, 4.5], [0.73, 7.75, 0.31], [9.61, 4.01, 9.22], [10.11, 5.19, 0.86], [6.97, 5.37, 4.76], [5.31, 3.07, 5.8], [0.89, 8.47, 7.8], [8.3, 8.86, 7.97], [2.84, 7.39, 2.81], [4.38, 5.87, 9.62], [4.56, 3.29, 1.02], [8.01, 3.72, 7.07], [9.02, 6.91, 4.44], [1.21, 5.11, 3.64], [4.13, 5.16, 4.32], [3.5, 6.81, 6.96], [8.2, 7.45, 1.47], [3.06, 0.89, 1.81], [7.73, 10.31, 1.87], [0.12, 0.11, 1.32], [4.45, 0.87, 9.53], [0.45, 3.27, 6.95], [1.15, 7.74, 5.07]]}}, "density": {"method": "The volume that VASP's r²SCAN+rVV10 gave after the learned potential's quench.", "known_error": "It was 4% from the measured density (root mean square) in 45 oxide glasses and dense films.", "g_per_cm3": 2.94}, "thermal_conductivity": {"method": "Calculated by the harmonic theory of Allen and Feldman, in r²SCAN+rVV10 without spin, by our plane-wave PAW DFT code. That relaxed the cell's atoms again at its volume, to 0.003 eV/Å, and found its force constants by perturbation theory, at 500 eV and Γ. They were interpolated to 4×4×4 wavevectors, with the long-ranged forces of the Born charges. A mode's diffusivity sums its couplings to the others by the heat flux, and we gave that sum's delta function a Gaussian's standard deviation of 1.7 meV, which is four spacings of the lower half of the modes. The modes have Bose–Einstein statistics, and the structure is frozen at every temperature. Anharmonicity, the long free paths of sound waves, any electrons' heat and a film's interfaces are left out.", "known_error": "It usually reads low, and it failed its check on films. For about 55 bulk oxide glasses at room temperature, it gave a median 0.8 of the measured value, and 0.65 to 1.1 for eight in ten. About a quarter of those were measured as diffusivities, which we multiplied by our own heat capacities. For 19 oxide and nitride films the median was 0.8 too, but that range was 0.5 to 1.6, and it predicted the changes between one laboratory's films no better than assuming none. In–Zn and In–Ga–Zn oxides read 0.45 to 0.75, and no oxide of Hf or Zr could be checked. Other temperatures are nearly unchecked, and the cold values can be much lower still, as Si₃N₄'s was at 100 K.", "cautions": ["Some of these results are doubtful; see the notes after them."], "at_300_k_w_per_m_k": 1.27, "along_x_y_and_z_at_300_k_w_per_m_k": [1.23, 1.26, 1.32], "by_temperature_w_per_m_k": {"100 K": 0.501, "150 K": 0.784, "200 K": 0.995, "250 K": 1.15, "300 K": 1.27, "400 K": 1.43, "500 K": 1.52, "600 K": 1.58}, "notes_on_the_results": {"cautions": ["In this cell, halving or doubling the Gaussian changes the value at 100 K by 13%."]}}, "dielectric_response": {"method": "Perturbation theory in r²SCAN+rVV10 by our DFT code, on a shifted 2×2×2 mesh, with the ions' part from the harmonic modes at Γ. One soft mode can dominate that part in a cell.", "known_error": "These weren't themselves checked against measurements. In 356 oxide cells both constants were a median 2% above those of a method in VASP, whose static constant erred by about 25% against measured oxides. That one was 1.6 to 1.8 times too high for five of nine films with much La or Zr, and only 0.4 to 0.6 of the four highest measured constants, those of Nb₂O₅, SrTa₂O₆, LaLuO₃ and a bismuth borate.", "electronic_dielectric_constant": 3.21, "static_dielectric_constant": 7.52, "mean_born_charges_e": {"Al": 2.8, "N": -2.25, "O": -1.89, "Si": 3.19}}, "run_times": ["r²SCAN+rVV10 relaxation, perturbation theory with a field and Allen–Feldman sums in our DFT code (97 atoms): 321 s on 16 vCPUs (AMD EPYC)."]}